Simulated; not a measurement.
{"material": "amorphous H₃₈Si₃₄N₂₈ at 1.779 g/cm³", "nominal_atomic_percent": {"H": 38.0, "N": 28.0, "Si": 34.0}, "how_its_cells_were_made": "Learned potentials (NEPs) cooled 6 melts of about 136 atoms (starting temperature 3100 to 3700 K) at 7.4 to 27 K/ps, at the stated density. Of several coolings of each, the amorphous one of lowest energy was annealed by the learned potential PET-MAD. The amorphous ones were 6 from the NEP fitted to PBEsol. VASP, in r²SCAN+rVV10 without spin, then relaxed each glass's atoms at 0 K. Springs hindered gas molecules from forming while it was hot. The density is an input. So fast a quench leaves far more dangling bonds than a real film has, and the composition may really crystallise or unmix.", "cell": "Number 2 of 6. One cell's values scatter about the glass's.", "atoms_in_the_cell": {"H": 52, "N": 38, "Si": 47}, "structure": {"method": "A learned potential's quench, last relaxed in r²SCAN+rVV10 by our DFT code.", "cubic_cell_side_angstrom": 12.114, "positions_angstrom": {"H": [[10.19, 9.84, 5.21], [9.72, 1.89, 0.72], [3.25, 10.97, 11.88], [8.89, 4.91, 7.85], [2.37, 0.79, 4.7], [5.25, 4.77, 2.24], [4.69, 10.52, 8.91], [6.15, 3.79, 11.06], [7.84, 11.54, 7.45], [11.03, 0.19, 11.23], [3.34, 1.09, 9.53], [1.28, 11.88, 11.24], [1.66, 7.37, 8.96], [6.08, 2.71, 6.68], [8.65, 2.84, 5.2], [5.58, 0.63, 7.67], [1.57, 11.62, 8.23], [0.21, 6.14, 7.9], [1.6, 9.2, 11.9], [3.97, 2.55, 0.51], [8.61, 3.29, 2.92], [5.25, 1.02, 5.25], [3.46, 5.04, 10.6], [11.46, 0.32, 4.48], [6.86, 0.23, 9.51], [11.3, 11.74, 7.93], [11.74, 3.79, 8.32], [8.9, 2.48, 10.64], [4.29, 11.26, 3.74], [10.04, 5.9, 11.9], [1.67, 10.28, 5.88], [7.27, 2.94, 8.76], [4.08, 2.34, 2.91], [11.92, 8.55, 7.99], [10.56, 10.56, 1.14], [9.13, 9.23, 6.89], [2.01, 5.23, 6.65], [10.12, 4.99, 2.04], [0.44, 1.03, 2.53], [11.16, 10.88, 3.36], [6.97, 4.93, 5.15], [5.7, 11.37, 11.91], [9.03, 0.21, 1.89], [10.09, 3.85, 6.83], [1.71, 10.48, 3.06], [10.28, 6.87, 9.74], [10.11, 1.21, 6.28], [3.96, 6.89, 11.38], [3.79, 0.38, 1.55], [9.24, 12.09, 9.37], [7.2, 11.75, 4.12], [10.21, 9.77, 10.83]], "N": [[3.43, 9.1, 1.66], [6.15, 9.47, 4.7], [3.28, 8.79, 7.42], [6.13, 8.95, 7.41], [5.18, 6.98, 5.69], [3.33, 1.57, 6.96], [7.87, 9.88, 9.53], [6.07, 10.27, 2.24], [8.75, 9.97, 3.0], [11.27, 2.94, 4.74], [2.17, 3.49, 8.92], [7.63, 5.78, 2.8], [0.35, 1.48, 9.44], [9.51, 5.22, 4.63], [0.47, 2.1, 0.08], [6.42, 6.09, 0.31], [0.69, 3.67, 2.43], [3.38, 8.85, 4.48], [1.08, 7.92, 3.2], [2.01, 3.34, 5.02], [4.61, 3.34, 8.77], [3.78, 6.02, 8.2], [1.2, 7.65, 5.95], [5.2, 7.31, 2.81], [0.2, 5.5, 4.57], [8.16, 10.53, 0.19], [10.56, 7.1, 6.26], [8.31, 4.07, 0.49], [8.4, 7.9, 11.36], [5.95, 7.86, 10.05], [6.33, 5.13, 7.67], [7.9, 7.39, 5.44], [8.0, 5.47, 10.2], [4.37, 10.95, 6.3], [8.14, 7.34, 8.19], [0.6, 1.33, 6.56], [2.95, 6.04, 4.39], [5.91, 8.75, 0.38]], "Si": [[2.28, 8.95, 6.04], [9.53, 3.01, 11.88], [6.42, 8.2, 5.84], [8.71, 4.54, 2.12], [6.12, 3.43, 7.97], [7.95, 11.51, 8.94], [6.09, 5.97, 2.03], [4.87, 5.69, 6.86], [5.12, 8.79, 1.9], [11.35, 1.38, 5.49], [8.76, 9.55, 11.0], [11.34, 7.77, 2.73], [3.41, 1.81, 1.68], [7.16, 10.37, 3.56], [10.79, 6.4, 4.62], [3.31, 2.22, 8.57], [4.23, 7.17, 4.28], [6.5, 10.39, 0.56], [4.6, 10.25, 4.75], [0.52, 3.85, 4.17], [0.42, 0.45, 8.05], [7.02, 8.52, 8.83], [1.07, 2.11, 1.71], [0.55, 5.11, 1.38], [9.04, 7.77, 6.72], [11.86, 3.65, 11.63], [10.35, 9.68, 3.74], [7.91, 5.87, 4.52], [3.49, 4.61, 9.19], [9.84, 3.7, 5.38], [3.09, 7.55, 8.64], [9.18, 10.89, 1.55], [7.15, 4.76, 11.55], [6.72, 7.56, 11.58], [9.29, 6.53, 10.79], [7.79, 5.67, 8.47], [3.06, 9.51, 12.07], [2.27, 9.11, 2.95], [1.36, 6.76, 4.45], [12.04, 7.35, 7.11], [4.24, 8.1, 10.54], [4.64, 9.84, 7.6], [2.94, 4.74, 5.62], [0.5, 3.23, 9.38], [4.66, 0.55, 6.52], [2.09, 1.78, 5.78], [0.25, 0.82, 11.07]]}}, "density": {"method": "It's an input.", "g_per_cm3": 1.78}, "pressure": {"method": "The static pressure at that density, in r²SCAN+rVV10 by our DFT code.", "known_error": "It was within 1.5 GPa of VASP's in 19 films. It depends on the quench, and isn't a prediction of a deposited film's stress.", "gpa": -0.9}, "thermal_conductivity": {"method": "Calculated by the harmonic theory of Allen and Feldman, in r²SCAN+rVV10 without spin, by our plane-wave PAW DFT code. That relaxed the cell's atoms again at its volume, to 0.003 eV/Å, and found its force constants by perturbation theory, at 500 eV and the k-point (¼, ¼, ¼). They were interpolated to 4×4×4 wavevectors, with the long-ranged forces of the Born charges. A mode's diffusivity sums its couplings to the others by the heat flux, and we gave that sum's delta function a Gaussian's standard deviation of 1.7 meV, which is four spacings of the lower half of the modes. The modes have Bose–Einstein statistics, and the structure is frozen at every temperature. Anharmonicity, the long free paths of sound waves, any electrons' heat and a film's interfaces are left out.", "known_error": "It failed its check, and can read far too low. For 17 films of silicon nitride, silicon and carbon at room temperature, it gave a median 0.7 of the measured value, and 0.4 to 1.0 for eight in ten. It told them apart no better than one constant does. Hydrogenated silicon came out at a third of the measured value, and a bulk diamond-like carbon at under a tenth. Three carbon films read 0.8 to 1.5 at room temperature, and 0.4 to 0.9 at 100 K.", "at_300_k_w_per_m_k": 0.468, "along_x_y_and_z_at_300_k_w_per_m_k": [0.465, 0.298, 0.641], "by_temperature_w_per_m_k": {"100 K": 0.225, "150 K": 0.311, "200 K": 0.375, "250 K": 0.426, "300 K": 0.468, "400 K": 0.529, "500 K": 0.57, "600 K": 0.596}}, "dielectric_response": {"method": "Perturbation theory in r²SCAN+rVV10 by our DFT code, on a shifted 2×2×2 mesh, with the ions' part from the harmonic modes at Γ. One soft mode can dominate that part in a cell.", "known_error": "These weren't checked against measurements, and defect levels in a quenched cell's gap can inflate them. In 16 cells the electronic constant was a median 7% above that of a method in VASP, and the static one 11%.", "electronic_dielectric_constant": 3.36, "static_dielectric_constant": 5.24, "mean_born_charges_e": {"H": -0.42, "N": -2.27, "Si": 2.3}}, "run_times": ["r²SCAN+rVV10 relaxation, perturbation theory with a field and Allen–Feldman sums in our DFT code (137 atoms): 1,760 s on 16 vCPUs (AMD EPYC)."]}